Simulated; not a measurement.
{"formula": "LiGdSi", "space_group": "P-62m", "property": "magnetic ground state among collinear orders", "method": {"name": "r²SCAN", "program": "dft", "known_error": "On compounds whose moments are Gd's in our tests, it told rightly whether a magnet has a net moment or is an antiferromagnet in 74 of 88, and gave a net moment to 14 of the 68 antiferromagnets. Its competing phases and elements may have used any of our builds. Put on one zero, their energies agreed within 0.13 meV per atom in nine of ten, but about one magnetic run in fifty ended in another state."}, "notes": ["The moments are spins alone, and a site's is that within a sphere whose radius is about 0.4 of its atom's shortest bond.", "A label such as Si2 counts that element's sites, in the structure's order.", "r²SCAN can choose the wrong magnetic order in a metal."], "caution": "Some of these results are doubtful; see the notes after them.", "structure": {"cell": {"a": 7.103, "c": 4.257}, "sites": [["Li", "3f", 0.2322, 0, 0], ["Gd", "3g", 0.5771, 0, 0.5], ["Si", "1b", 0, 0, 0.5], ["Si", "2c", "1/3", "2/3", 0]], "relaxed_in": "r²SCAN", "starting_structure": "a calculated one from the Open Quantum Materials Database"}, "values": {"magnetic_order": "antiferromagnetic", "kind_of_order_is_decided_in_this_method": false, "net_moment_μB_per_formula_unit": 0.0, "site_moments_μB": {"Gd": [7.12, -7.12], "Si2": [0.03, -0.03]}, "list_of_orders": [{"order": "the ground state's order (spins opposed in 2/3 of the Gd–Gd pairs at 3.67 Å, none at 4.26 Å, 2/3 at 5.21 Å, none at 7.09 Å and 2/3 at 7.10 Å)", "energy_meV_per_magnetic_atom": -14.6}, {"order": "spins opposed in 1/3 of the Gd–Gd pairs at 3.67 Å, none at 4.26 Å, 2/3 at 5.21 Å, 2/3 at 7.09 Å and 2/3 at 7.10 Å", "energy_meV_per_magnetic_atom": -14.1}, {"order": "spins opposed in 2/3 of the Gd–Gd pairs at 3.67 Å, none at 4.26 Å, 2/3 at 5.21 Å, 2/3 at 7.09 Å and none at 7.10 Å", "energy_meV_per_magnetic_atom": -11.5}, {"order": "spins opposed in 2/3 of the Gd–Gd pairs at 3.67 Å, none at 4.26 Å, none at 5.21 Å, 2/3 at 7.09 Å and 2/3 at 7.10 Å", "energy_meV_per_magnetic_atom": -11.3}, {"order": "parallel spins", "energy_meV_per_magnetic_atom": 0}]}, "ground_state": {"method": "r²SCAN", "program": "dft", "energy_above_hull_meV_per_atom": 0}, "notes_on_the_results": {"notes": ["By their coarse meshes of k-points, the list's energies can be several meV off.", "The magnetic order is undecided, since the lowest states are too close to rank with confidence. One of them has a net moment of 2.3 μB per formula unit, and the values are for another. Spins are opposed in 2/3 of the Gd–Gd pairs at 3.68 Å and in none at 4.26 Å. The spins form alternating (100) layers, 0.9 to 2.6 Å apart.", "This is the lowest state found from nine collinear starts. The list's distances and energies, per Gd, are from rougher runs with fewer k-points, on the structure relaxed from parallel spins. With the two compared states relaxed and with the full k-points, this state lies 15.1 meV per Gd below parallel spins. The list leaves out further states, from −8.9 up."]}}